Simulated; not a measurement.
{"formula": "RbCaIBr2", "space_group": "P4mm", "property": "orbital make-up of the electronic states", "method": {"name": "r²SCAN+rVV10, with Löwdin's projections of the states", "program": "our DFT code", "known_error": "In our tests on 61 crystals, our DFT code and VASP agreed within 0.05 eV on a centre and 1 point on a share nine times in ten, but another choice of orbitals often changes a share by 10 to 60% of itself, and typically moves a centre by 0.1 eV, or by 0.3 for an early metal's d and 0.7 for a metal's p."}, "notes": ["Our DFT code projects the states on free atoms' orbitals, made orthogonal by Löwdin's method, and our own script averages over energy, so counts and shares are approximate.", "A shell's centre is the mean energy of the middle 80% of its filled states, over all its element's atoms, and its marks are the means around their 10% and 90% points. Its count includes its share of the bonds, so a formally empty shell has one too.", "Energies are from the valence-band top, and states are counted down to −17 eV. A shell may have gaps between its marks, so its centre is a mean and needn't be a level. Weight in a distant band can pull a mark far out, and the centre too.", "The shares of the highest filled and the lowest empty state are means over any states that are degenerate with them. Those within 0.3 eV can differ, since a flatter band nearby can outweigh that state.", "The empty d shell of Ca is projected on for the shares, and not for the counts.", "The d shell of Ca is wide enough to take in part of the neighbours' states, so its weight in the filled states can be too high.", "These states are calculated without spin–orbit coupling, which would split Br 4p, I 5p and Rb 4p.", "The remaining notes are on the crystal's structure and ground state.", "The gap of a halide in r²SCAN+rVV10 is typically 25 to 35% too narrow, by our tests.", "With spin–orbit coupling a gap in r²SCAN+rVV10 is usually too narrow, so it needn't be nearer the real one than the gap without."], "caution": "Some of these results are doubtful; see the notes after them.", "structure": {"cell": {"a": 5.627, "c": 6.216}, "sites": [["Rb", "1a", 0, 0, 0], ["Ca", "1b", 0.5, 0.5, 0.4], ["I", "1b", 0.5, 0.5, 0.8943], ["Br", "2c", 0.5, 0, 0.3755]], "relaxed_in": "r²SCAN+rVV10", "starting_structure": "a calculated one, made by putting other elements into a structure from the Materials Project or the Crystallography Open Database and relaxing it with the learned potential PET-OMat"}, "values": {"filled_shells": {"Rb 4p": {"electrons_per_atom": 6.0, "centre_eV": -9.69, "lower_mark_eV": -9.7, "upper_mark_eV": -9.7}, "I 5p": {"electrons_per_atom": 5.7, "centre_eV": -0.77, "lower_mark_eV": -1.8, "upper_mark_eV": -0.2}, "Br 4p": {"electrons_per_atom": 5.8, "centre_eV": -1.4, "lower_mark_eV": -2.3, "upper_mark_eV": -0.5}}, "shares_within_0.3_eV_of_the_valence_band_top_percent": {"I 5p": 63, "Br 4p": 35, "Ca 3d": 1, "the rest": 1}, "shares_within_0.3_eV_of_the_conduction_band_bottom_percent": {"Ca 3d": 9, "Br 4p": 1, "I 5p": 1, "the rest": 89}, "shares_of_the_highest_filled_state_percent": {"I 5p": 63, "Br 4p": 37}, "shares_of_the_lowest_empty_state_percent": {"the rest": 100}}, "ground_state": {"method": "r²SCAN+rVV10", "program": "our DFT code", "energy_above_hull_meV_per_atom": 46, "magnetic_order": "none"}, "notes_on_the_results": {"notes": ["The highest energy at which Rb 4p holds most of the states is −9.64 eV, and the next band begins 6.50 eV above that.", "The rest of the states lies in shells that aren't named, such as most elements' outer s, or in no orbital, as between the atoms. At the conduction-band bottom it is so large that the named shells are a poor description. Most metals' empty p shells aren't projected on, so their neighbours' counts and shares take in part of that weight."]}, "run_times": {"this_property": ["Our DFT code, r²SCAN+rVV10 single point with density of states, 2 runs (5 atoms, 100 k-points, 900-point k-mesh for the density of states): 8 to 16 s each on 16 vCPUs.", "Of these, the runs added for the analysis of the shells (methods run: r²SCAN+rVV10) used 2.1 vCPU-minutes.", "Of these, the runs added for the analysis of the band edges (methods run: r²SCAN+rVV10) used 4.3 vCPU-minutes.", "A calculation may also rest on runs that weren't added for it."]}}